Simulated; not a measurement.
{"formula": "Co4Pt3", "space_group": "I4/mmm", "property": "plasma frequency and Fermi velocity", "method": {"name": "r²SCAN", "program": "The DFT code and BoltzTraP2 26.3.1", "known_error": "In our tests on 28 metals, its plasma frequencies missed the measured ones by 13% in the median and were mostly too high, most of all in the magnets Fe and FeSn, at 1.7 and 2.6 times the measured."}, "notes": ["BoltzTraP2 interpolated the bands from 218 irreducible k-points. The sums over the Fermi surface are at 300 K, without spin–orbit coupling. The plasma frequency is Drude's, unscreened. All electrons are taken to have one mean free path λ, which isn't calculated. Correlations that make electrons heavier are left out.", "These are the figures of the magnetic order that is given, and can change much with that order.", "The remaining notes are on the crystal's structure and ground state.", "r²SCAN puts the magnetic metals Cr, Fe and Co too low in energy beside many of their compounds, so one that has been made can seem unstable, most of all where that element is among its competing phases.", "r²SCAN can give a metal moments that are too large, or that the real one lacks, and can choose the wrong order."], "structure": {"cell": {"a": 2.675, "c": 25.184}, "sites": [["Co", "4e", 0, 0, 0.1354], ["Co", "4e", 0, 0, 0.4263], ["Pt", "2a", 0, 0, 0], ["Pt", "4e", 0, 0, 0.2924]], "relaxed_in": "r²SCAN", "starting_structure": "a calculated one from the Alexandria database"}, "values": {"plasma_frequency_eV": 6.77, "rms_fermi_velocity_1e5_m_per_s": 5.5, "resistivity_times_mean_free_path_1e-16_ohm_m2": 7.14, "lowest_plasma_frequency_eV": 5.38, "highest_plasma_frequency_eV": 7.37, "resistivity_times_mean_free_path_along_best_axis_1e-16_ohm_m2": 5.82, "resistivity_times_mean_free_path_along_worst_axis_1e-16_ohm_m2": 13.1, "spin_polarisation_of_current_percent": 36}, "ground_state": {"method": "r²SCAN", "program": "dft", "energy_above_hull_meV_per_atom": 71, "magnetic_order": "ferromagnetic"}, "notes_on_the_results": {"notes": ["The plasma frequency is 7.37 eV in the ab plane and 5.38 along c, with a root mean square of 6.77.", "The resistivity times λ is 5.82 × 10⁻¹⁶ Ω m² in the ab plane and 13.1 along c, with a harmonic mean of 7.14.", "The mean plasma frequency is 5.59 eV for the majority spin and 3.82 eV for the minority spin, which add in squares. In these sums the two spins have 0.16 and 0.59 states per eV and atom, with root-mean-square velocities of 9.89 and 3.49 × 10⁵ m/s. With one relaxation time, the current's spin polarisation is 36%, in favour of the majority spin."]}, "run_times": {"this_property": ["r²SCAN single point with band energies, 3 runs (7 atoms, 968 k-points, spin-polarised): from 17 s (bands at 92 k-points) to 25 s (bands at 218 k-points) on 16 vCPUs, summing to 61 s.", "BoltzTraP2, band interpolation and Boltzmann transport, 2 runs (7 atoms, 24 bands): 41 s (92 irreducible k-points) and 66 s (218 irreducible k-points) on 4 vCPUs (Intel Xeon).", "Together these used 23 vCPU-minutes."]}}